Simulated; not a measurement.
{"material": "amorphous Al₇₅Si₂₅ oxynitride with 50% N", "nominal_atomic_percent": {"Al": 32.61, "N": 28.26, "O": 28.26, "Si": 10.87}, "how_its_cells_were_made": "The learned potential PET-MAD-S 1.6 cooled 6 melts of about 100 atoms (starting temperature 3700 to 4300 K) at 82 to 94 K/ps, with its pressure corrected to DFT's, to 45% of their starting temperature, and then to 300 K in a few ps. VASP, in r²SCAN+rVV10 without spin, then relaxed each glass's atoms and volume at 0 K. Springs kept the hot anions from pairing. So fast a quench leaves more disorder than a real glass has, and the composition may really crystallise or unmix.", "cells": 6, "density": {"method": "The volume that VASP's r²SCAN+rVV10 gave after the learned potential's quench.", "known_error": "It was 4% from the measured density (root mean square) in 45 oxide glasses and dense films.", "g_per_cm3": 3.11}, "thermal_conductivity": {"method": "Calculated by the harmonic theory of Allen and Feldman, in r²SCAN+rVV10 without spin, by our plane-wave PAW DFT code. That relaxed each cell's atoms again at its volume, to 0.003 eV/Å, and found its force constants by perturbation theory, at 500 eV and Γ. They were interpolated to 4×4×4 wavevectors, with the long-ranged forces of the Born charges. A mode's diffusivity sums its couplings to the others by the heat flux, and we gave that sum's delta function a Gaussian's standard deviation of 1.6 to 1.7 meV, which is four spacings of the lower half of the modes. The modes have Bose–Einstein statistics, and the structure is frozen at every temperature. Anharmonicity, the long free paths of sound waves, any electrons' heat and a film's interfaces are left out.", "known_error": "It usually reads low, and it failed its check on films. For about 55 bulk oxide glasses at room temperature, it gave a median 0.8 of the measured value, and 0.65 to 1.1 for eight in ten. About a quarter of those were measured as diffusivities, which we multiplied by our own heat capacities. For 19 oxide and nitride films the median was 0.8 too, but that range was 0.5 to 1.6, and it predicted the changes between one laboratory's films no better than assuming none. In–Zn and In–Ga–Zn oxides read 0.45 to 0.75, and no oxide of Hf or Zr could be checked. Other temperatures are nearly unchecked, and the cold values can be much lower still, as Si₃N₄'s was at 100 K.", "numerical_tests": "In tests on three to fourteen oxide cells each, other k-points, a higher cutoff or HSE06 moved the value at 300 K by under 2%. Twice the atoms moved Al₂O₃'s by 2%, and SiO₂'s by −1 ± 8%. VASP's force constants, with our own sum, agreed within 3% in two cells.", "cautions": ["Some of these results are doubtful; see the notes after them."], "at_300_k_w_per_m_k": 1.46, "its_standard_error_over_the_cells": 0.02, "by_cell_at_300_k_w_per_m_k": {"1": 1.46, "2": 1.49, "3": 1.36, "4": 1.48, "5": 1.52, "6": 1.44}, "thermal_diffusivity_at_300_k_mm2_per_s": 0.621, "by_temperature_w_per_m_k": {"100 K": 0.54, "150 K": 0.873, "200 K": 1.13, "250 K": 1.32, "300 K": 1.46, "400 K": 1.64, "500 K": 1.74, "600 K": 1.81}, "notes_on_the_results": {"cautions": ["In every cell, halving or doubling the Gaussian changes the value at 100 K by 10 to 15%."]}}, "minimum_thermal_conductivity": {"method": "Cahill and Pohl's formula, for comparison, with the speeds of sound from Voigt's averages of VASP's r²SCAN+rVV10 elastic constants. For those a learned potential proposed how the ions follow a strain.", "known_error": "For about 75 oxides and nitrides, the value at 300 K was a median 1.0 times the measured one, and 0.7 to 1.6 for eight in ten. Such cells' Young's moduli average about a fifth under the measured ones, so the speeds are probably a tenth low.", "longitudinal_and_transverse_speeds_km_per_s": [8.87, 4.99], "at_300_k_w_per_m_k": 1.5, "at_high_temperature_w_per_m_k": 2.1}, "thermodynamics": {"method": "Our harmonic sums over the same r²SCAN+rVV10 modes of our DFT code, at constant volume.", "known_error": "They weren't checked against measurements. They leave out anharmonicity, expansion, the glass transition and the configurational entropy.", "heat_capacity_j_per_g_k": {"100 K": 0.197, "150 K": 0.365, "200 K": 0.519, "250 K": 0.648, "300 K": 0.753, "400 K": 0.903, "500 K": 0.996, "600 K": 1.06}, "vibrational_entropy_at_300_k_j_per_k_and_mole_of_atoms": 12.0, "zero_point_energy_mev_per_atom": 97.2}, "vibrations": {"method": "Our sums over the same harmonic r²SCAN+rVV10 modes and Allen–Feldman diffusivities of our DFT code, with the cells pooled. A participation ratio is 1 where all atoms share a mode's energy equally.", "known_error": "They weren't checked against measurements. In four cells of various glasses, VASP's wavenumbers agreed within about 5 cm⁻¹ (root mean square). So small a cell describes the lowest band poorly, and overstates a localised mode's participation ratio.", "columns": ["per cent of the modes", "their mean diffusivity in mm²/s", "per cent of the conductivity at 300 K", "their mean participation ratio at Γ", "per cent of the infrared intensity at Γ, by the Born charges of every cell"], "by_wavenumber_per_cm": {"0 to 100": [1.4, 2.016, 7.1, 0.2, 0.2], "100 to 200": [8.9, 0.902, 20.0, 0.45, 1.6], "200 to 300": [14.0, 0.74, 24.0, 0.47, 3.5], "300 to 400": [14.2, 0.669, 19.9, 0.48, 6.1], "400 to 500": [11.9, 0.56, 12.0, 0.48, 8.6], "500 to 600": [11.7, 0.438, 7.8, 0.43, 12.8], "600 to 700": [10.9, 0.305, 4.1, 0.36, 18.7], "700 to 800": [9.3, 0.258, 2.4, 0.27, 20.0], "800 to 900": [8.1, 0.233, 1.5, 0.22, 13.6], "900 to 1000": [5.5, 0.225, 0.7, 0.15, 7.8], "1000 to 1100": [3.4, 0.198, 0.3, 0.08, 5.5], "1100 to 1200": [0.6, 0.077, 0.0, 0.02, 1.3], "1200 to 1300": [0.1, 0.012, 0.0, 0.02, 0.1]}}, "dielectric_response": {"method": "Perturbation theory in r²SCAN+rVV10 by our DFT code, on a shifted 2×2×2 mesh, with the ions' part from the harmonic modes at Γ. One soft mode can dominate that part in a cell, so these are medians over every cell.", "known_error": "These weren't themselves checked against measurements. In 356 oxide cells both constants were a median 2% above those of a method in VASP, whose static constant erred by about 25% against measured oxides. That one was 1.6 to 1.8 times too high for five of nine films with much La or Zr, and only 0.4 to 0.6 of the four highest measured constants, those of Nb₂O₅, SrTa₂O₆, LaLuO₃ and a bismuth borate.", "electronic_dielectric_constant": 3.51, "static_dielectric_constant": 9.59, "mean_born_charges_e": {"Al": 2.74, "N": -2.33, "O": -2.02, "Si": 3.08}}, "run_times": ["r²SCAN+rVV10 relaxation, perturbation theory with a field and Allen–Feldman sums in our DFT code, 6 runs (99 to 101 atoms): 305 to 352 s each on 16 vCPUs (AMD EPYC)."]}